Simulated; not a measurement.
{"formula": "V3O5", "space_group": "P-1", "property": "refractive index and optical absorption", "method": {"name": "r²SCAN+U by independent particles, moved to HSE06's gap, without excitons, local fields, phonons or spin–orbit coupling", "program": "dft", "known_error": "We have no test on magnets, and in our tests on 54 other crystals with direct gaps over 1.2 eV, it missed the refractive index measured below the gap by 3% on average."}, "notes": ["HSE06 can hold up moments and open a false gap in a compound that is really a metal, as many with one d electron or a mixed valence are.", "The onsets share the error of HSE06's gap. In our tests on seven magnetic oxides of Ti or V, HSE06's gap was 0.9 to 2.2 eV wider than the measured one.", "Coordinates of k are in the reciprocal axes of the conventional cell.", "The remaining notes are on the crystal's structure and ground state.", "In our tests on oxides, the gap in r²SCAN with a U missed measured ones by 0.5 eV on average, and was about as often too wide as too narrow.", "r²SCAN+U can choose the wrong magnetic order, or give one to a crystal that really has none.", "With a U, an order of the d orbitals can distort a crystal far more than it really does."], "caution": "Some of these results are doubtful; see the notes after them.", "structure": {"cell": {"a": 5.085, "b": 5.62, "c": 6.948, "alpha": 108.93, "beta": 90.8, "gamma": 116.69}, "sites": [["V", "1a", 0, 0, 0], ["V", "1b", 0, 0, 0.5], ["V", "2i", 0.3617, 0.7329, 0.2758], ["V", "2i", 0.3722, 0.7381, 0.7768], ["O", "2i", 0.0502, 0.3956, 0.1647], ["O", "2i", 0.1926, 0.9921, 0.2485], ["O", "2i", 0.2673, 0.8333, 0.5515], ["O", "2i", 0.3471, 0.3728, 0.6613], ["O", "2i", 0.4167, 0.1531, 0.9389]], "relaxed_in": "r²SCAN+U (U = 1 eV on V)", "starting_structure": "a calculated one from the Materials Project"}, "values": {"refractive_index_at_long_wavelengths": 2.63, "electronic_permittivity": 6.91, "refractive_index_at_589_nm": 3.31, "refractive_index_at_589_nm_by_polarisation": {"at 22° from b": 3.02, "at 29° from c": 3.13, "at 57° from a": 3.74}, "birefringence_at_long_wavelengths": 0.291, "birefringence_at_589_nm": 0.723, "abbe_number": null, "onset_of_direct_absorption_at_1_per_μm_eV": 1.88, "onset_above_band_gap_eV": 0.1, "onset_of_direct_absorption_at_10_per_μm_eV": 2.02, "direct_absorption_at_589_nm_per_μm": 13, "efficiency_of_an_ideal_solar_cell_0.5_μm_thick_by_direct_absorption_percent": 23.6}, "measured": ["Measured on V3O5 (semiconducting low-temperature phase, P2/c): electronic permittivity 3.3 (single crystal, 296 K, reflectance spectra)."], "ground_state": {"method": "r²SCAN+U", "program": "dft", "energy_above_hull_meV_per_atom": 0, "magnetic_order": "ferromagnetic"}, "notes_on_the_results": {"notes": ["Every transition is moved up by 1.28 eV, which makes the least direct gap 1.88 eV, as in HSE06. The band gap in HSE06 is 1.78 eV, and without phonons nothing is absorbed between the two.", "The transition across r²SCAN+U's least direct gap, at a point near k = (0.12, 0.43, −0.02), is weak: its Kane energy 2|p|²/m is 0.02 eV, as a mean over polarisations. No transition at that point up to 3.0 eV higher has a mean Kane energy of 1 eV.", "The polarisations' onsets lie close together: their spread, from where one reaches 1 per μm to where all do, is 0.06 eV.", "Up to 9 eV, the mean ε₂, smoothed, has a peak of 6.7 at 2.7 eV.", "Light of 589 nm lies above the direct gap, so the index there is the real part of a complex one, which we haven't tested and which can change fast with the wavelength. The mean index doesn't rise from 656 nm to 486, where it is 3.33 and 3.08, so it has no Abbe number.", "Sunlight (AM1.5G) offers 20.2 mA/cm² above the band gap of 1.78 eV, of which a film 500 nm thick on a mirror, with no reflection at its front, absorbs 17.3. With only the radiative loss of a perfect absorber with that gap, a film's efficiency would be 23.6%. That is as uncertain as the absorption near the edge.", "The shift exceeds the gap that it corrects, so the strength of the absorption near the edge is uncertain. Where that absorption is strong, the index is uncertain too, even at long wavelengths. In a magnet one shift for all transitions is crude, and those within an ion's own shell, which colour many such crystals, are missing.", "The remaining notes are on the crystal's structure and ground state.", "The crystal's relaxation began in space group C2/c with 16 atoms in the primitive cell, and didn't keep that symmetry."]}, "run_times": {"this_property": ["HSE06 single point with band energies (16 atoms, 48 k-points, bands at 7 k-points, spin-polarised): 9.3 min on 16 vCPUs (Intel Xeon).", "r²SCAN+U single point with independent-particle optics, 2 runs (16 atoms, 280 k-points, spin-polarised): 55 s (1 k-point for the optics, 50 empty bands) and 15 min (71 empty bands) on 16 vCPUs (AMD EPYC).", "Together these used 6.6 vCPU-hours."]}}